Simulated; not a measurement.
{"formula": "FeH2C8O8F12", "space_group": "P-1", "property": "Bader charges", "method": {"name": "r²SCAN+U+rVV10 (U = 2.5 eV on Fe), with Bader's analysis of the density", "program": "our DFT code", "known_error": "In our tests on over 100 crystals, our DFT code's and VASP's mean charges of an element differed by 0.01 e in the median, and by about 0.3 e at most, in perchlorates, where our DFT code's match a calculation with all the electrons."}, "notes": ["Sites are numbered by element in the order of the structure's list, and are given only where an element's atoms differ by 0.05 e or more.", "A Bader charge is not an oxidation state: in a salt it's usually smaller, and in an alloy it also counts how the atoms share the space.", "Our own script averages the atoms' charges, and gives any maximum of the density on a bond between two like atoms of a non-metal or metalloid to those atoms.", "The remaining notes are on the crystal's structure and ground state.", "In our tests on five chlorides and bromides, the gap in r²SCAN with a U was up to 1.5 eV too narrow. We have tested no fluoride, whose gap may be several eV too narrow.", "r²SCAN+U+rVV10 can choose the wrong magnetic order, or give one to a crystal that really has none."], "caution": "The crystal's structure or ground state is in some doubt; see the notes after the results.", "structure": {"cell": {"a": 8.094, "b": 9.44, "c": 10.58, "alpha": 113.6, "beta": 97.06, "gamma": 92.34}, "sites": [["Fe", "2i", 0.254, 0.107, 0.4929], ["H", "2i", 0.1693, 0.1153, 0.2196], ["H", "2i", 0.3177, 0.36, 0.7753], ["C", "2i", -0.0013, 0.5358, 0.7186], ["C", "2i", 0.0765, 0.9896, 0.6938], ["C", "2i", 0.1207, 0.4093, 0.6938], ["C", "2i", 0.1777, 0.0448, 0.842], ["C", "2i", 0.3429, 0.7358, 0.1479], ["C", "2i", 0.3721, 0.245, 0.2935], ["C", "2i", 0.4341, 0.8135, 0.3002], ["C", "2i", 0.4984, 0.3458, 0.2588], ["O", "2i", 0.0772, 0.0495, 0.3142], ["O", "2i", 0.1081, 0.3019, 0.5792], ["O", "2i", 0.1486, -0.0066, 0.5994], ["O", "2i", 0.2492, 0.1791, 0.1923], ["O", "2i", 0.2321, 0.4372, 0.8022], ["O", "2i", 0.3594, 0.9071, 0.3863], ["O", "2i", 0.3964, 0.233, 0.4047], ["O", "2i", 0.4216, 0.226, 0.6768], ["F", "2i", 0.0148, 0.3904, 0.1476], ["F", "2i", 0.0562, 0.6399, 0.673], ["F", "2i", 0.1265, 0.9613, 0.9089], ["F", "2i", 0.1524, 0.526, 0.3547], ["F", "2i", 0.1542, 0.1941, 0.9147], ["F", "2i", 0.2017, 0.6517, 0.1405], ["F", "2i", 0.3008, 0.8453, 0.1026], ["F", "2i", 0.3417, 0.0362, 0.8395], ["F", "2i", 0.4025, 0.5577, 0.6256], ["F", "2i", 0.4202, 0.4294, 0.198], ["F", "2i", 0.4385, 0.6432, 0.0624], ["F", "2i", 0.4064, 0.7457, 0.8289]], "relaxed_in": "r²SCAN+U+rVV10 (U = 2.5 eV on Fe)", "starting_structure": "a measured one from the Crystallography Open Database"}, "values": {"mean_charges_e": {"Fe": 1.62, "H": 0.67, "C": 1.87, "O": -1.24, "F": -0.67}, "charges_of_unlike_sites_e": {"C1": 1.95, "C2": 1.84, "C3": 1.78, "C4": 1.91, "C5": 1.91, "C6": 1.79, "C7": 1.84, "C8": 1.95, "O1": -1.27, "O2": -1.23, "O3": -1.27, "O4": -1.2, "O5": -1.19, "O6": -1.27, "O7": -1.23, "O8": -1.27}, "mean_basin_volumes_Å3": {"Fe": 9.4, "H": 1.4, "C": 3.9, "O": 15.7, "F": 15.1}}, "ground_state": {"method": "r²SCAN+U+rVV10", "program": "our DFT code", "energy_above_hull_meV_per_atom": 166, "magnetic_order": "ferromagnetic", "kind_of_order_is_decided_in_this_method": false}, "notes_on_the_results": {"notes": ["The basins leave out 4% of the cell, where the density is under 0.001 electrons per bohr³.", "The remaining notes are on the crystal's structure and ground state.", "The crystal's relaxation moved far from the starting structure.", "Its volume ends 12% smaller than in the measured structure from which it began. The calculation leaves out thermal and zero-point expansion.", "The magnetic order is undecided, since the lowest states are too close to rank with confidence."]}, "run_times": {"this_property": ["Our DFT code, r²SCAN+U+rVV10 single point with Bader charges (62 atoms, 64 k-points, spin-polarised): 6.8 min on 16 vCPUs (AMD EPYC)."]}}